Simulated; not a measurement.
{"formula": "RuSb2", "space_group": "Pnnm", "property": "the gap in a hybrid whose share of exact exchange follows the crystal's screening", "method": {"name": "a dielectric-dependent hybrid, starting from the crystal as relaxed in r²SCAN", "program": "dft", "run_in": "DD-r²SCANH", "by_quantity": ["band gap: DD-r²SCANH; without spin–orbit coupling, which may invert its bands"], "in_general": "DD-r²SCANH is r²SCAN with a share 1/ε∞ of exact exchange at every range. Elements beyond Ni bring spin–orbit coupling, except beside some lanthanides. Zero-point motion, narrowing wide gaps by up to 1 eV, is omitted. Allowing for both, over 39 solids (Riemelmoser et al., 2026, Nat. Commun. 17, 8323) its mean error was 0.1 eV for gaps under 4.5 eV and 0.4 above. HSE06 rivals it only below 2 eV. The DFT code gives the permittivity and the levels, and our own scripts find the band edges among them.", "caveats": ["This hybrid has no fitted number, but its authors chose r²SCAN as its base by agreement with measured band gaps, and this crystal may have been among those compared."]}, "notes": ["The DFT code calculated the crystal as relaxed in r²SCAN, with no atom moved, in the dielectric-dependent hybrid DD-r²SCANH, which here is r²SCAN with 4.6% exact exchange at every range."], "caution": "Some of these results are doubtful; see the notes after them.", "values": {"band_gap_by_DD-r²SCANH_in_eV": null, "excess_of_the_least_direct_gap_over_the_band_gap_by_DD-r²SCANH_in_eV": null, "electronic_permittivity_by_r²SCAN": 21.61}, "structure": {"cell": {"a": 5.979, "b": 6.714, "c": 3.214}, "sites": [["Ru", "2a", 0, 0, 0], ["Sb", "4g", 0.1825, 0.3588, 0]], "relaxed_in": "r²SCAN", "starting_structure": "a measured one from the Crystallography Open Database"}, "notes_on_the_results": {"notes": ["That share is the inverse of the electronic permittivity, which by perturbation theory in r²SCAN is 21.6, the mean of the principal values 17.6, 20.9 and 26.4. One share is a rough description of screening that differs so much by direction.", "Band gap in DD-r²SCANH, without spin–orbit coupling: 0.34 eV, indirect, from the zone-boundary point k = (0.5, 0.5, 0.5) to a point near k = (0, 0, 0.28). The least direct gap is 0.77 eV, at a point near k = (0, 0.29, 0.26). Here k is in the reciprocal axes of the conventional cell.", "The gap with the coupling isn't given. The coupling leaves r²SCAN with a gap of only 0.18 eV, so this calculation can't rule out that it inverts the bands, which this hybrid would misjudge."]}, "run_times": {"this_calculation": ["r²SCAN DFPT permittivity and Born charges with their ground state (6 atoms, 300 k-points, 1,600-point k-mesh for the field's response in a reduced basis): 92 s on 16 vCPUs (AMD EPYC).", "r²SCAN-based global hybrid single point (6 atoms, 108 k-points): 22 s on 16 vCPUs (Intel Xeon).", "r²SCAN-based global hybrid single point with band energies, 3 runs (6 atoms, 108 k-points): from 39 s (bands at 7 k-points) to 94 s (bands at 10 k-points) on 16 vCPUs (AMD EPYC), summing to 3.1 min.", "r²SCAN+SOC single point with band energies (6 atoms, 90 k-points, with a search for the band edges over many further k-points): 70 s on 16 vCPUs (AMD EPYC).", "Together these used 99 vCPU-minutes."]}}